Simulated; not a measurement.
{"formula": "HfTaCAs", "space_group": "P-6m2", "property": "plasma frequency and Fermi velocity", "method": {"name": "r²SCAN", "program": "The DFT code and BoltzTraP2 26.3.1", "known_error": "In our tests on 28 metals, its plasma frequencies missed the measured ones by 13% in the median and were mostly too high, most of all in the magnets Fe and FeSn, at 1.7 and 2.6 times the measured."}, "notes": ["BoltzTraP2 interpolated the bands from 375 irreducible k-points. The sums over the Fermi surface are at 300 K, without spin–orbit coupling. The plasma frequency is Drude's, unscreened. All electrons are taken to have one mean free path λ, which isn't calculated. Correlations that make electrons heavier are left out."], "caution": "The crystal's structure or ground state is in some doubt; see the notes after the results.", "structure": {"cell": {"a": 3.369, "c": 12.094}, "sites": [["Hf", "2g", 0, 0, 0.3449], ["Ta", "2h", "1/3", "2/3", 0.149], ["C", "2i", "2/3", "1/3", 0.2438], ["As", "1a", 0, 0, 0], ["As", "1d", "1/3", "2/3", 0.5]], "relaxed_in": "r²SCAN", "starting_structure": "a calculated one from the Open Quantum Materials Database"}, "values": {"plasma_frequency_eV": 2.38, "rms_fermi_velocity_1e5_m_per_s": 4.7, "resistivity_times_mean_free_path_1e-16_ohm_m2": 48.5, "lowest_plasma_frequency_eV": 2.19, "highest_plasma_frequency_eV": 2.47, "resistivity_times_mean_free_path_along_best_axis_1e-16_ohm_m2": 44.6, "resistivity_times_mean_free_path_along_worst_axis_1e-16_ohm_m2": 58.7}, "ground_state": {"method": "r²SCAN", "program": "dft", "energy_above_hull_meV_per_atom": 13, "magnetic_order": "none"}, "notes_on_the_results": {"notes": ["The plasma frequency is 2.47 eV in the ab plane and 2.19 along c, with a root mean square of 2.38. On their own k-mesh, these sums have 0.15 states per eV and atom at the Fermi level.", "The resistivity times λ is 44.6 × 10⁻¹⁶ Ω m² in the ab plane and 58.7 along c, with a harmonic mean of 48.5.", "The remaining notes are on the crystal's structure and ground state.", "Another structure of this formula, one from OQMD in space group P-3m1, lies 13 meV per atom below the crystal."]}, "run_times": {"this_property": ["r²SCAN single point with band energies, 2 runs (8 atoms, 576 k-points): 33 s (bands at 72 k-points) and 46 s (bands at 160 k-points) on 4 vCPUs (Intel Xeon).", "r²SCAN single point with band energies, 3 runs (8 atoms, 576 k-points): from 11 s (bands at 375 k-points) to 14 s (bands at 320 k-points) on 16 vCPUs (AMD EPYC), summing to 37 s.", "BoltzTraP2, band interpolation and Boltzmann transport, 3 runs (8 atoms): from 4 s (8 bands, 72 irreducible k-points) to 7 s (9 bands, 375 irreducible k-points) on 4 vCPUs (AMD EPYC), summing to 16 s.", "Together these used 16 vCPU-minutes."]}}